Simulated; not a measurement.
{"formula": "Bi3Te4O10Cl5", "space_group": "C2/m", "property": "band gap under pressure", "method": {"name": "r²SCAN+rVV10, from cells of slightly less and more volume with the shape and atoms relaxed, at 0 K", "program": "dft", "known_error": "In our tests of r²SCAN on nine mostly stiff crystals without moments, the gap's dE/d ln V was on average 1.0 eV from the measured one and its dE/dP 7 meV per GPa, though a soft crystal's error per GPa can be many times that."}, "notes": ["Its molecules, chains or layers are only weakly bound to one another, so the modulus, and any slope per GPa, is rough.", "The slopes leave out spin–orbit coupling, which can change them.", "The remaining notes are on the crystal's structure and ground state.", "Without spin–orbit coupling, the gap in r²SCAN+rVV10 of a compound of Pb, Bi or Po can be far wider than the real one, as it is in PbTe and Bi₂Te₃.", "With spin–orbit coupling a gap in r²SCAN+rVV10 is usually too narrow, so it needn't be nearer the real one than the gap without."], "caution": "Some of these results are doubtful; see the notes after them.", "values": {"gap_slope_with_pressure_meV_per_GPa": null, "gap_slope_with_log_volume_eV": null, "least_direct_gap_slope_with_log_volume_eV": null, "hydrostatic_bulk_modulus_GPa": 49.4}, "structure": {"cell": {"a": 15.31, "b": 4.046, "c": 13.225, "beta": 97.77}, "sites": [["Bi", "2a", 0, 0, 0], ["Bi", "4i", 0.2152, 0, 0.8071], ["Te", "4i", 0.1613, 0, 0.5046], ["Te", "4i", 0.4753, 0, 0.2307], ["Cl", "2d", 0, 0.5, 0.5], ["Cl", "4i", 0.1569, 0, 0.2748], ["Cl", "4i", 0.176, 0, 0.0248], ["O", "4i", 0.0569, 0, 0.8021], ["O", "4i", 0.1644, 0, 0.6435], ["O", "4i", 0.2922, 0, 0.5001], ["O", "4i", 0.3492, 0, 0.1994], ["O", "4i", 0.49, 0, 0.8996]], "relaxed_in": "r²SCAN+rVV10", "starting_structure": "a measured one from the Crystallography Open Database"}, "ground_state": {"method": "r²SCAN+rVV10", "program": "dft", "energy_above_hull_meV_per_atom": 10, "band_gap_eV": 2.87, "band_gap_with_spin_orbit_eV": 2.69, "magnetic_order": "none"}, "notes_on_the_results": {"notes": ["With 2% less and more volume (steps of 0.02 in ln V), and the shape and atoms relaxed, the pressure changes by +1.05 and −0.93 GPa, which is a bulk modulus of 49.4 GPa. Each 1% of volume changes a by 0.40%, b by 0.18% and c by 0.37%, and the angles too.", "The r²SCAN+rVV10 gap changes by −2 meV when squeezed and by −10 meV when stretched. Those make no single slope. The squeezed side alone gives a dE/d ln V of 0.11 eV and the stretched side −0.48, and neither counts as a result.", "The least direct gap changes by +17 meV when squeezed and by −29 meV when stretched. Those make no single slope. The squeezed side alone gives a dE/d ln V of −0.84 eV and the stretched side −1.46, and neither counts as a result."]}, "run_times": {"this_property": ["r²SCAN+rVV10 relaxation in a fixed cell, 7 runs (22 atoms, 108 k-points): from 13 s (1 step) to 46 s (7 steps) on 16 vCPUs (AMD EPYC), summing to 3.8 min.", "r²SCAN+rVV10 single point with band energies, 3 runs (22 atoms, 24 k-points, bands at 40 k-points): 10 to 11 s each on 16 vCPUs (AMD EPYC), summing to 32 s.", "Together these used 69 vCPU-minutes."]}}